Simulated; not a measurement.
{"formula": "AuSbO4", "space_group": "C2/c", "property": "effective masses", "method": {"name": "r²SCAN without spin–orbit coupling or phonons, as the bare bands' conductivity masses, averaged over each edge's carriers at 300 K", "program": "The DFT code and BoltzTraP2 26.3.1"}, "notes": ["A carrier's mass is the harmonic mean over directions.", "The distance to the next band is the least at one k-point, among the states within 0.1 eV of the edge.", "Spin–orbit coupling on its heavy atoms can change the masses markedly.", "Coordinates of k are in the reciprocal axes of the conventional cell.", "The remaining notes are on the crystal's structure and ground state.", "In our tests on compounds of Rh, Ir, Pd, Pt or Au with oxygen or a halogen, the gap in r²SCAN was typically 30 to 50% narrower than HSE06's, which may itself be too wide."], "caution": "Some of these results are doubtful; see the notes after them.", "values": {"electron_mass_mₑ": 4.8, "electron_masses_by_direction_mₑ": {"at 5° from [101]": 2.6, "at 12° from [10−1]": 7.1, "along b": 9.7}, "electron_density_of_states_mass_mₑ": 8.6, "effective_density_of_conduction_states_at_300_K_per_cm3": 6.3e+20, "conduction_bottom_at": "near k = (0.59, 0, −0.49)", "distance_to_the_next_conduction_band_eV": 0.0, "hole_mass_mₑ": 7.5, "hole_masses_by_direction_mₑ": {"along b": 5.6, "at 21° from [101]": 7.7, "at 5° from [10−1]": 11}, "hole_density_of_states_mass_mₑ": 7.9, "effective_density_of_valence_states_at_300_K_per_cm3": 5.6e+20, "valence_top_at": "zone-boundary point k = (1, 0, 0)", "distance_to_the_next_valence_band_eV": 0.0}, "structure": {"cell": {"a": 8.678, "b": 7.052, "c": 6.515, "beta": 93.8}, "sites": [["Au", "4c", 0.25, 0.25, 0], ["Sb", "4e", 0, 0.5138, 0.25], ["O", "8f", 0.0272, 0.3163, 0.0291], ["O", "8f", 0.2172, 0.4324, 0.7689]], "relaxed_in": "r²SCAN", "starting_structure": "a guess, made by putting other elements into another crystal's structure, and relaxing or resizing it with learned potentials"}, "ground_state": {"method": "r²SCAN", "program": "dft", "energy_above_hull_meV_per_atom": 88, "magnetic_order": "none"}, "notes_on_the_results": {"notes": ["The remaining notes are on the crystal's structure and ground state.", "Another structure of this formula, one from Alexandria in space group Cmmm, lies 45 meV per atom below the crystal."], "on_the_method": {"known_error": "We have no test on bands as narrow as its electrons' and holes', whose masses depend strongly on the functional, and whose real carriers often hop as small polarons."}}, "run_times": {"this_property": ["r²SCAN single point with band energies, 3 runs (12 atoms, 48 k-points): from 10 s (bands at 1 k-point) to 14 s (bands at 72 k-points) on 4 vCPUs (Intel Xeon), summing to 36 s.", "r²SCAN single point with band energies, 4 runs (12 atoms, 48 k-points): from 8 s (bands at 290 k-points) to 21 s (bands at 320 k-points) on 16 vCPUs (Intel Xeon), summing to 54 s.", "BoltzTraP2, band interpolation and Boltzmann transport (12 atoms, 4 bands, 604 irreducible k-points): 28 s on 4 vCPUs (Intel Xeon).", "Together these used 19 vCPU-minutes."]}}